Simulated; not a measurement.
{"formula": "Cu2ZnSiS4", "space_group": "Pmn2_1", "property": "relaxed structure and ground state", "method": {"name": "optB86b-vdW", "program": "VASP 6.6.1", "in_general": "The crystal is relaxed with density functional theory in VASP, a plane-wave PAW code, using optB86b-vdW, a nonlocal van der Waals functional, with spin. DFT starts from a learned potential's guess (PET-MAD or PET-OMat) where that lies near the starting structure, and from the starting structure too where the guess goes far. A few collinear magnetic orders are tried wherever a moment survives, and the relaxation keeps the starting symmetry unless such an order lowers it. All this is at 0 K, for perfectly ordered crystals, without zero-point energy, spin–orbit coupling or a Hubbard U. VASP gives the energies, forces and stresses, and our own optimiser moves the atoms and the cell, with the stress corrected for the finite cutoff."}, "structure": {"cell": {"a": 7.329, "b": 6.42, "c": 6.138}, "sites": [["Cu", "4b", 0.248, 0.1727, 0], ["Zn", "2a", 0, 0.3486, 0.49], ["Si", "2a", 0, 0.6702, 0.9887], ["S", "2a", 0, 0.3541, 0.8726], ["S", "2a", 0, 0.6811, 0.3404], ["S", "4b", 0.2378, 0.8353, 0.8702]], "relaxed_in": "optB86b-vdW", "starting_structure": "a measured one from the Crystallography Open Database", "before_relaxation": {"space_group": "Pmn2_1", "cell": {"a": 7.437, "b": 6.4, "c": 6.139}, "sites": [["Cu", "4b", 0.2474, 0.1743, 0], ["Zn", "2a", 0, 0.3475, 0.496], ["Si", "2a", 0, 0.6743, 0.9921], ["S", "2a", 0, 0.3611, 0.874], ["S", "2a", 0, 0.6784, 0.3411], ["S", "4b", 0.2373, 0.8276, 0.8783]]}}, "values": {"volume_Å3_per_atom": 18.05, "density_g_per_cm3": 4.01, "formation_energy_eV_per_atom": -0.591, "band_gap_eV": 1.33, "least_direct_gap_eV": 1.33, "magnetic_order": "none"}, "measured": ["Measured at an unlisted temperature: a = 7.437 Å, b = 6.400 Å and c = 6.139 Å (Rosmus and Aitken, Acta Crystallographica E, 2011; COD 2229829). The relaxed volume is 1.2% smaller. In the measured cell, the relaxed fractional coordinates put every atom within 0.06 Å of its measured place."], "notes_on_the_results": {"notes": ["Relaxed Cu₂ZnSiS₄: space group Pmn2_1, 16 atoms in the primitive cell, 18.05 Å³ per atom, 4.01 g/cm³", "Neighbours: Cu has 4 S at 2.28 to 2.31 Å [CuS₄ tetrahedron, angles 105 to 114°]. Zn has 4 S (1 at 2.32, 1 at 2.35 and 2 at 2.37 Å) [ZnS₄ tetrahedron]. Si has 4 S (1 at 2.15, 1 at 2.16 and 2 at 2.17 Å) [SiS₄ tetrahedron]. S1 has 1 Si at 2.15 Å, 2 Cu at 2.30 Å and 1 Zn at 2.35 Å. S2 has 1 Si at 2.16 Å, 2 Cu at 2.29 Å and 1 Zn at 2.32 Å. S3 has 1 Si at 2.17 Å, 2 Cu at 2.28 and 2.31 Å and 1 Zn at 2.37 Å. The shortest Cu–Zn distance is 3.59 Å, Cu–Cu 3.64 Å, Cu–Si 3.66 Å and Zn–Si 3.67 Å.", "Formation energy: −0.591 eV per atom, from fcc Cu (space group Fm-3m), hcp Zn (space group P6_3/mmc), Si (space group Fd-3m) and orthorhombic S₈ (space group Fddd).", "Magnetism: no moments survive from a start with parallel spins.", "Band gap (optB86b-vdW): 1.33 eV, direct, at Γ."]}, "run_times": {"this_calculation": ["VASP, optB86b-vdW single point, 2 runs (16 atoms): 71 s (3×3×3 k-mesh, spin-polarised, light settings) and 1.9 min (72 k-points) on 32 vCPUs (AMD EPYC).", "The learned potential PET-OMat, finite-difference Hessian to precondition DFT's relaxation (16 atoms): 13 s on 4 vCPUs (AMD EPYC).", "VASP, optB86b-vdW relaxation (16 atoms, 3×3×3 k-mesh, 3 steps): 71 s on 32 vCPUs (AMD EPYC).", "VASP, optB86b-vdW single point with band energies (16 atoms, 36 k-points, bands at 76 k-points): 84 s on 32 vCPUs (AMD EPYC).", "Together these used 3.0 vCPU-hours."]}}